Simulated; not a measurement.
{"material": "monolayer PdS₂ on In(101)", "family": "contacts to monolayer semiconductors", "design": {"channel": "PdS2", "contact": "In", "face": null}, "system": "monolayer PdS₂ on In(101)", "channel": "PdS₂", "contact": "In", "contact_structure": "body-centred tetragonal", "contact_face": "(101)", "method": "One unstrained sheet on a slab of the contact, relaxed in r²SCAN+rVV10 by our DFT code, with 0.1 eV of Gaussian smearing, from a structure that the learned potential PET-MAD had chosen and relaxed. The free sheet's HSE06 band edges, with spin–orbit shifts from r²SCAN in VASP, are placed by the electrostatic potential at the sheet's innermost atoms. The values are the cells' weighted mean.", "check_against_measurements": {"summary": "Against published spectra of 18 monolayers on clean conductors (such as those of Bruix et al.), hole barriers were 0.20 eV off (root mean square, and 0.64 at worst), and the change from one channel to another 0.13 eV off, while three monolayer transistors' electron barriers (Xing et al. and Liu et al.) were 0.16 to 0.63 eV under the calculated ones. The change from one contact to another is much less sure: in those spectra it was 0.23 eV off, no better than predicting no change (0.20), and in devices, mostly of thicker flakes that were calculated as one sheet, it was 0.34 eV off against 0.42, a gain that rests on one laboratory's series, with only 5 of 14 large calculated changes measured at half their size or more. One more measured contact gave no result, as its relaxation didn't settle. A later comparison, with one spectrum each of MoSSe, WSSe, PtTe₂, phosphorene, arsenene and PbI₂ (such as that of Sakano et al.), was worse: their hole barriers were 0.38 eV off (0.73 for phosphorene), and a change of channel 0.41 eV, against 0.73 for predicting none. Beyond those, only the dichalcogenides of Mo and W, PtSe₂, InSe and GaSe were compared. The other properties, the metallic compounds and most of the other contacts weren't.", "properties": {"electron barrier": {"bar": "missed, with an error of 0.23 eV in a change of contact in spectra, against 0.20 for predicting no change, though it met the bar in devices and, over all the spectra, for a change of channel", "least_change_taken_as_resolved": "0.45 eV"}, "hole barrier": {"bar": "missed, with an error of 0.23 eV in a change of contact in spectra, against 0.20 for predicting no change, though it met the bar in devices and, over all the spectra, for a change of channel", "least_change_taken_as_resolved": "0.45 eV"}}, "failed": {"a barrier's change between two contacts, against spectra": "an error in a change of 0.23 eV, against a bar of 0.40 and 0.20 for predicting no change, though it beat that against devices"}}, "limits": "This is an ideal, clean and static contact to an undoped sheet, unlike a metal that is evaporated straight onto one. The free sheet's edges are moved rigidly, which leaves out the contact's screening of the gap and the mixing of their states. Barriers read from transistors can be far lower. Only pure Fe, Co and Ni have spin, and no charge density wave is looked for, though a contact's free top layer can relax into one. The sheet can shift one thin slab's work function by up to about 0.3 eV.", "definitions": "The electron barrier is the sheet's conduction edge less the Fermi level, and the hole barrier the Fermi level less its valence edge. The spacing is between the two facing planes of atoms. The work of separation parts the two without letting either relax.", "free_sheet": {"structure": "pentagonal", "lattice_A": [5.407, 5.526], "ionisation_energy_eV": 6.224, "electron_affinity_eV": 3.987}, "values": {"electron_barrier_eV": 0.442, "hole_barrier_eV": 1.795, "work_function_of_slab_underside_eV": 3.945, "vacuum_level_change_on_adding_sheet_eV": 0.475, "rigid_work_of_separation_J_per_m2": 0.501, "spacing_between_outer_planes_A": 2.792}, "cells": [{"contact_thickness": "4 planes", "contact_strains": [0.0188, -0.0189], "area_A2": 209.16, "weight": 0.5, "values": {"electron_barrier_eV": 0.452, "hole_barrier_eV": 1.785, "work_function_of_slab_underside_eV": 3.904, "vacuum_level_change_on_adding_sheet_eV": 0.512, "rigid_work_of_separation_J_per_m2": 0.491, "spacing_between_outer_planes_A": 2.823}, "largest_force_eV_per_A": 0.038, "structure_from_learned_potential": {"cell_A": [[5.407, 11.052, 0.0], [-16.221, 5.526, 0.0], [0.0, 0.0, 26.565]], "symbols": ["S", "S", "Pd", "Pd", "S", "S", "S", "S", "Pd", "Pd", "S", "S", "S", "S", "Pd", "Pd", "S", "S", "S", "S", "Pd", "Pd", "S", "S", "S", "S", "Pd", "Pd", "S", "S", "S", "S", "Pd", "Pd", "S", "S", "S", "S", "Pd", "Pd", "S", "S", "In", "In", "In", "In", "In", "In", "In", "In", "In", "In", "In", "In", "In", "In", "In", "In", "In", "In", "In", "In", "In", "In", "In", "In", "In", "In", "In", "In", "In", "In", "In", "In", "In", "In", "In", "In", "In", "In", "In", "In", "In", "In", "In", "In", "In", "In", "In", "In", "In", "In", "In", "In", "In", "In", "In", "In", "In", "In", "In", "In", "In", "In", "In", "In", "In", "In", "In", "In", "In", "In", "In", "In", "In", "In", "In", "In", "In", "In", "In", "In", "In", "In", "In", "In", "In", "In", "In", "In"], "positions_A": [[-18.417, 15.651, 19.057], [-16.842, 18.404, 19.051], [-16.273, 16.262, 18.387], [-13.537, 19.021, 18.414], [-15.697, 19.676, 17.866], [-14.085, 16.821, 17.868], [-18.399, 21.173, 19.208], [-16.803, 23.983, 19.165], [-16.276, 21.819, 18.514], [-13.575, 24.56, 18.386], [-15.751, 25.177, 17.815], [-14.126, 22.376, 17.822], [-13.005, 15.716, 19.27], [-11.424, 18.429, 19.148], [-10.855, 16.279, 18.538], [-8.122, 19.032, 18.832], [-10.187, 19.667, 18.011], [-8.646, 16.896, 18.077], [-13.018, 21.171, 19.129], [-11.464, 23.948, 19.157], [-10.856, 21.8, 18.574], [-8.135, 24.566, 18.772], [-10.226, 25.124, 17.956], [-8.636, 22.387, 18.176], [-7.612, 10.144, 19.224], [-6.05, 12.888, 19.18], [-5.504, 10.759, 18.469], [-2.767, 13.523, 18.453], [-4.942, 14.158, 17.944], [-3.358, 11.372, 17.859], [-7.619, 15.612, 19.351], [-5.988, 18.394, 19.522], [-5.477, 16.268, 18.725], [-2.763, 19.053, 18.585], [-4.988, 19.629, 18.157], [-3.356, 16.894, 18.025], [-7.632, 21.181, 19.565], [-6.003, 23.982, 19.505], [-5.504, 21.796, 18.843], [-2.798, 24.551, 18.562], [-4.983, 25.116, 18.061], [-3.426, 22.385, 18.022], [-0.044, 0.134, 15.442], [1.132, 3.167, 15.087], [-2.164, 2.373, 15.368], [0.674, 7.709, 15.178], [-1.299, 5.279, 15.22], [-5.001, 3.394, 15.024], [-7.95, 2.686, 15.362], [2.557, 10.024, 15.08], [-2.358, 8.165, 15.426], [-4.942, 6.426, 15.035], [-8.278, 5.672, 15.181], [-10.906, 4.017, 15.103], [-0.356, 11.179, 15.304], [-3.493, 10.868, 14.977], [-7.398, 8.477, 15.627], [-10.7, 7.83, 15.254], [-13.241, 6.108, 15.226], [-6.375, 11.29, 15.506], [-9.745, 10.752, 15.058], [-13.207, 11.188, 15.317], [-8.161, 13.727, 15.42], [-11.197, 13.569, 15.276], [-15.067, 6.853, 12.366], [1.891, 4.592, 12.366], [-1.304, 3.336, 12.366], [2.628, 7.858, 12.366], [-0.566, 6.602, 12.366], [-3.762, 5.346, 12.366], [-6.957, 4.09, 12.366], [3.366, 11.123, 12.366], [0.171, 9.867, 12.366], [-3.024, 8.611, 12.366], [-6.219, 7.355, 12.366], [-9.414, 6.099, 12.366], [-4.499, 2.08, 12.366], [-2.287, 11.876, 12.366], [-5.482, 10.621, 12.366], [-8.677, 9.365, 12.366], [-11.872, 8.109, 12.366], [-4.745, 13.886, 12.366], [-7.94, 12.63, 12.366], [-11.135, 11.374, 12.366], [-12.609, 4.843, 12.366], [-10.397, 14.64, 12.366], [-13.913, 8.18, 9.713], [-13.176, 11.445, 9.713], [-0.15, 4.663, 9.713], [3.782, 9.184, 9.713], [0.587, 7.928, 9.713], [-2.608, 6.672, 9.713], [-5.803, 5.416, 9.713], [-0.887, 1.398, 9.713], [1.325, 11.194, 9.713], [-1.87, 9.938, 9.713], [-5.065, 8.682, 9.713], [-8.26, 7.426, 9.713], [-3.345, 3.407, 9.713], [-1.133, 13.203, 9.713], [-4.328, 11.947, 9.713], [-7.523, 10.691, 9.713], [-10.718, 9.435, 9.713], [-8.998, 4.16, 9.713], [-6.786, 13.957, 9.713], [-9.981, 12.701, 9.713], [-11.456, 6.17, 9.713], [-9.244, 15.966, 9.713], [-12.759, 9.506, 7.0], [-12.022, 12.772, 7.0], [1.004, 5.99, 7.0], [4.936, 10.511, 7.0], [1.741, 9.255, 7.0], [-1.454, 7.999, 7.0], [-4.649, 6.743, 7.0], [0.267, 2.724, 7.0], [-2.928, 1.468, 7.0], [-0.716, 11.264, 7.0], [-3.912, 10.009, 7.0], [-7.107, 8.753, 7.0], [-2.191, 4.734, 7.0], [-5.386, 3.478, 7.0], [-3.174, 13.274, 7.0], [-6.369, 12.018, 7.0], [-9.564, 10.762, 7.0], [-7.844, 5.487, 7.0], [-11.039, 4.231, 7.0], [-8.827, 14.028, 7.0], [-10.302, 7.497, 7.0], [-13.497, 6.241, 7.0]]}, "structure_after_dft": {"cell_A": [[5.407, 11.052, 0.0], [-16.221, 5.526, 0.0], [0.0, 0.0, 26.565]], "symbols": ["S", "S", "Pd", "Pd", "S", "S", "S", "S", "Pd", "Pd", "S", "S", "S", "S", "Pd", "Pd", "S", "S", "S", "S", "Pd", "Pd", "S", "S", "S", "S", "Pd", "Pd", "S", "S", "S", "S", "Pd", "Pd", "S", "S", "S", "S", "Pd", "Pd", "S", "S", "In", "In", "In", "In", "In", "In", "In", "In", "In", "In", "In", "In", "In", "In", "In", "In", "In", "In", "In", "In", "In", "In", "In", "In", "In", "In", "In", "In", "In", "In", "In", "In", "In", "In", "In", "In", "In", "In", "In", "In", "In", "In", "In", "In", "In", "In", "In", "In", "In", "In", "In", "In", "In", "In", "In", "In", "In", "In", "In", "In", "In", "In", "In", "In", "In", "In", "In", "In", "In", "In", "In", "In", "In", "In", "In", "In", "In", "In", "In", "In", "In", "In", "In", "In", "In", "In", "In", "In"], "positions_A": [[-18.292, 15.783, 19.141], [-16.732, 18.519, 19.122], [-16.157, 16.395, 18.41], [-13.426, 19.152, 18.524], [-15.577, 19.773, 17.919], [-13.969, 16.983, 17.867], [-18.304, 21.277, 19.161], [-16.686, 24.063, 19.253], [-16.15, 21.923, 18.539], [-13.432, 24.68, 18.504], [-15.617, 25.266, 17.919], [-13.972, 22.501, 17.936], [-12.893, 15.786, 19.204], [-11.304, 18.51, 19.22], [-10.755, 16.388, 18.459], [-8.018, 19.162, 18.614], [-10.172, 19.783, 18.014], [-8.575, 17.018, 17.915], [-12.898, 21.293, 19.279], [-11.295, 24.095, 19.241], [-10.749, 21.932, 18.623], [-8.029, 24.683, 18.564], [-10.186, 25.254, 17.878], [-8.577, 22.503, 18.022], [-7.476, 10.254, 19.278], [-5.893, 13.021, 19.217], [-5.359, 10.863, 18.531], [-2.636, 13.626, 18.385], [-4.832, 14.204, 17.849], [-3.212, 11.438, 17.846], [-7.482, 15.772, 19.18], [-5.878, 18.509, 19.258], [-5.345, 16.386, 18.468], [-2.616, 19.164, 18.592], [-4.786, 19.772, 18.01], [-3.166, 17.018, 17.911], [-7.482, 21.297, 19.355], [-5.887, 24.091, 19.291], [-5.353, 21.926, 18.641], [-2.635, 24.683, 18.5], [-4.817, 25.247, 17.9], [-3.201, 22.505, 17.981], [-0.03, -0.125, 15.139], [0.665, 3.114, 15.06], [-2.474, 1.92, 15.078], [1.372, 6.355, 15.004], [-1.829, 5.142, 15.19], [-4.995, 3.864, 15.032], [-8.037, 2.751, 15.17], [2.269, 9.58, 15.044], [-1.13, 8.335, 15.265], [-4.284, 7.201, 15.009], [-7.389, 6.019, 15.152], [-10.562, 4.808, 15.056], [-0.231, 11.57, 15.165], [-3.414, 10.513, 15.029], [-6.648, 9.275, 15.122], [-9.86, 8.037, 15.054], [-13.02, 6.77, 15.107], [-5.792, 12.54, 15.14], [-9.047, 11.237, 15.034], [-12.316, 10.005, 15.118], [-8.26, 14.491, 15.086], [-11.469, 13.191, 15.213], [-15.067, 6.853, 12.396], [1.891, 4.592, 12.396], [-1.304, 3.336, 12.396], [2.628, 7.858, 12.396], [-0.566, 6.602, 12.396], [-3.762, 5.346, 12.396], [-6.957, 4.09, 12.396], [3.366, 11.123, 12.396], [0.171, 9.867, 12.396], [-3.024, 8.611, 12.396], [-6.219, 7.355, 12.396], [-9.414, 6.099, 12.396], [-4.499, 2.08, 12.396], [-2.287, 11.876, 12.396], [-5.482, 10.621, 12.396], [-8.677, 9.365, 12.396], [-11.872, 8.109, 12.396], [-4.745, 13.886, 12.396], [-7.94, 12.63, 12.396], [-11.135, 11.374, 12.396], [-12.609, 4.843, 12.396], [-10.397, 14.64, 12.396], [-13.913, 8.18, 9.785], [-13.176, 11.445, 9.785], [-0.15, 4.663, 9.785], [3.782, 9.184, 9.785], [0.587, 7.928, 9.785], [-2.608, 6.672, 9.785], [-5.803, 5.416, 9.785], [-0.887, 1.398, 9.785], [1.325, 11.194, 9.785], [-1.87, 9.938, 9.785], [-5.065, 8.682, 9.785], [-8.26, 7.426, 9.785], [-3.345, 3.407, 9.785], [-1.133, 13.203, 9.785], [-4.328, 11.947, 9.785], [-7.523, 10.691, 9.785], [-10.718, 9.435, 9.785], [-8.998, 4.16, 9.785], [-6.786, 13.957, 9.785], [-9.981, 12.701, 9.785], [-11.456, 6.17, 9.785], [-9.244, 15.966, 9.785], [-12.759, 9.506, 7.132], [-12.022, 12.772, 7.132], [1.004, 5.99, 7.132], [4.936, 10.511, 7.132], [1.741, 9.255, 7.132], [-1.454, 7.999, 7.132], [-4.649, 6.743, 7.132], [0.267, 2.724, 7.132], [-2.928, 1.468, 7.132], [-0.716, 11.264, 7.132], [-3.912, 10.009, 7.132], [-7.107, 8.753, 7.132], [-2.191, 4.734, 7.132], [-5.386, 3.478, 7.132], [-3.174, 13.274, 7.132], [-6.369, 12.018, 7.132], [-9.564, 10.762, 7.132], [-7.844, 5.487, 7.132], [-11.039, 4.231, 7.132], [-8.827, 14.028, 7.132], [-10.302, 7.497, 7.132], [-13.497, 6.241, 7.132]]}}, {"contact_thickness": "5 planes", "contact_strains": [0.0188, -0.0189], "area_A2": 209.16, "weight": 0.5, "values": {"electron_barrier_eV": 0.433, "hole_barrier_eV": 1.804, "work_function_of_slab_underside_eV": 3.986, "vacuum_level_change_on_adding_sheet_eV": 0.438, "rigid_work_of_separation_J_per_m2": 0.511, "spacing_between_outer_planes_A": 2.76}, "largest_force_eV_per_A": 0.04, "structure_from_learned_potential": {"cell_A": [[5.407, 11.052, 0.0], [-16.221, 5.526, 0.0], [0.0, 0.0, 29.289]], "symbols": ["S", "S", "Pd", "Pd", "S", "S", "S", "S", "Pd", "Pd", "S", "S", "S", "S", "Pd", "Pd", "S", "S", "S", "S", "Pd", "Pd", "S", "S", "S", "S", "Pd", "Pd", "S", "S", "S", "S", "Pd", "Pd", "S", "S", "S", "S", "Pd", "Pd", "S", "S", "In", "In", "In", "In", "In", "In", "In", "In", "In", "In", "In", "In", "In", "In", "In", "In", "In", "In", "In", "In", "In", "In", "In", "In", "In", "In", "In", "In", "In", "In", "In", "In", "In", "In", "In", "In", "In", "In", "In", "In", "In", "In", "In", "In", "In", "In", "In", "In", "In", "In", "In", "In", "In", "In", "In", "In", "In", "In", "In", "In", "In", "In", "In", "In", "In", "In", "In", "In", "In", "In", "In", "In", "In", "In", "In", "In", "In", "In", "In", "In", "In", "In", "In", "In", "In", "In", "In", "In", "In", "In", "In", "In", "In", "In", "In", "In", "In", "In", "In", "In", "In", "In", "In", "In", "In", "In", "In", "In", "In", "In"], "positions_A": [[-21.382, 19.144, 22.04], [-19.752, 21.93, 22.241], [-19.238, 19.804, 21.436], [-16.52, 22.59, 21.304], [-18.75, 23.164, 20.878], [-17.116, 20.434, 20.744], [-21.392, 24.72, 22.289], [-19.758, 27.521, 22.225], [-19.265, 25.332, 21.562], [-16.559, 28.086, 21.24], [-18.751, 28.656, 20.767], [-17.194, 25.915, 20.718], [-15.928, 19.174, 21.906], [-14.337, 21.987, 21.874], [-13.808, 19.827, 21.208], [-11.109, 22.572, 21.084], [-13.291, 23.179, 20.517], [-11.656, 20.389, 20.519], [-15.964, 24.736, 21.922], [-14.403, 27.478, 21.853], [-13.856, 25.345, 21.158], [-11.111, 28.11, 21.142], [-13.285, 28.755, 20.635], [-11.71, 25.959, 20.549], [-10.544, 13.732, 21.984], [-8.96, 16.446, 21.863], [-8.393, 14.294, 21.246], [-5.664, 17.044, 21.548], [-7.724, 17.686, 20.724], [-6.188, 14.914, 20.778], [-10.553, 19.19, 21.838], [-8.993, 21.973, 21.859], [-8.386, 19.821, 21.288], [-5.667, 22.58, 21.479], [-7.755, 23.13, 20.641], [-6.166, 20.397, 20.888], [-10.537, 24.715, 21.741], [-8.964, 27.463, 21.735], [-8.392, 25.324, 21.065], [-5.661, 28.09, 21.113], [-7.817, 28.74, 20.551], [-6.198, 25.888, 20.564], [0.317, 0.371, 18.084], [1.181, 3.304, 17.931], [-2.504, 1.435, 17.719], [0.1, 6.178, 18.11], [-2.511, 4.468, 17.764], [-5.827, 3.662, 17.927], [-8.428, 1.993, 17.809], [2.12, 9.165, 18.018], [-1.034, 8.877, 17.68], [-4.939, 6.485, 18.313], [-8.216, 5.881, 17.963], [-10.727, 4.155, 17.953], [-0.025, 11.724, 18.051], [-3.918, 9.314, 18.162], [-7.208, 8.8, 17.763], [-10.743, 9.164, 18.018], [-12.646, 6.686, 17.79], [-5.699, 11.768, 18.135], [-8.737, 11.542, 17.989], [-13.077, 11.238, 17.859], [-8.37, 14.697, 18.113], [-11.182, 13.522, 17.777], [-15.067, 6.853, 15.071], [1.891, 4.592, 15.071], [-1.304, 3.336, 15.071], [2.628, 7.858, 15.071], [-0.566, 6.602, 15.071], [-3.762, 5.346, 15.071], [-6.957, 4.09, 15.071], [3.366, 11.123, 15.071], [0.171, 9.867, 15.071], [-3.024, 8.611, 15.071], [-6.219, 7.355, 15.071], [-9.414, 6.099, 15.071], [-4.499, 2.08, 15.071], [-2.287, 11.876, 15.071], [-5.482, 10.621, 15.071], [-8.677, 9.365, 15.071], [-11.872, 8.109, 15.071], [-4.745, 13.886, 15.071], [-7.94, 12.63, 15.071], [-11.135, 11.374, 15.071], [-12.609, 4.843, 15.071], [-10.397, 14.64, 15.071], [-13.913, 8.18, 12.386], [-13.176, 11.445, 12.386], [-0.15, 4.663, 12.386], [3.782, 9.184, 12.386], [0.587, 7.928, 12.386], [-2.608, 6.672, 12.386], [-5.803, 5.416, 12.386], [-0.887, 1.398, 12.386], [1.325, 11.194, 12.386], [-1.87, 9.938, 12.386], [-5.065, 8.682, 12.386], [-8.26, 7.426, 12.386], [-3.345, 3.407, 12.386], [-1.133, 13.203, 12.386], [-4.328, 11.947, 12.386], [-7.523, 10.691, 12.386], [-10.718, 9.435, 12.386], [-8.998, 4.16, 12.386], [-6.786, 13.957, 12.386], [-9.981, 12.701, 12.386], [-11.456, 6.17, 12.386], [-9.244, 15.966, 12.386], [-12.759, 9.506, 9.721], [-12.022, 12.772, 9.721], [1.004, 5.99, 9.721], [4.936, 10.511, 9.721], [1.741, 9.255, 9.721], [-1.454, 7.999, 9.721], [-4.649, 6.743, 9.721], [0.267, 2.724, 9.721], [-2.928, 1.468, 9.721], [-0.716, 11.264, 9.721], [-3.912, 10.009, 9.721], [-7.107, 8.753, 9.721], [-2.191, 4.734, 9.721], [-5.386, 3.478, 9.721], [-3.174, 13.274, 9.721], [-6.369, 12.018, 9.721], [-9.564, 10.762, 9.721], [-7.844, 5.487, 9.721], [-11.039, 4.231, 9.721], [-8.827, 14.028, 9.721], [-10.302, 7.497, 9.721], [-13.497, 6.241, 9.721], [-11.605, 10.833, 7.0], [-10.868, 14.098, 7.0], [2.158, 7.316, 7.0], [-15.538, 6.312, 7.0], [2.895, 10.582, 7.0], [-0.3, 9.326, 7.0], [-3.495, 8.07, 7.0], [1.42, 4.051, 7.0], [-1.774, 2.795, 7.0], [0.437, 12.591, 7.0], [-2.758, 11.335, 7.0], [-5.953, 10.079, 7.0], [-1.037, 6.06, 7.0], [-4.232, 4.804, 7.0], [-7.427, 3.548, 7.0], [-5.215, 13.345, 7.0], [-8.41, 12.089, 7.0], [-6.69, 6.814, 7.0], [-9.885, 5.558, 7.0], [-7.673, 15.354, 7.0], [-9.148, 8.823, 7.0], [-12.343, 7.568, 7.0]]}, "structure_after_dft": {"cell_A": [[5.407, 11.052, 0.0], [-16.221, 5.526, 0.0], [0.0, 0.0, 29.289]], "symbols": ["S", "S", "Pd", "Pd", "S", "S", "S", "S", "Pd", "Pd", "S", "S", "S", "S", "Pd", "Pd", "S", "S", "S", "S", "Pd", "Pd", "S", "S", "S", "S", "Pd", "Pd", "S", "S", "S", "S", "Pd", "Pd", "S", "S", "S", "S", "Pd", "Pd", "S", "S", "In", "In", "In", "In", "In", "In", "In", "In", "In", "In", "In", "In", "In", "In", "In", "In", "In", "In", "In", "In", "In", "In", "In", "In", "In", "In", "In", "In", "In", "In", "In", "In", "In", "In", "In", "In", "In", "In", "In", "In", "In", "In", "In", "In", "In", "In", "In", "In", "In", "In", "In", "In", "In", "In", "In", "In", "In", "In", "In", "In", "In", "In", "In", "In", "In", "In", "In", "In", "In", "In", "In", "In", "In", "In", "In", "In", "In", "In", "In", "In", "In", "In", "In", "In", "In", "In", "In", "In", "In", "In", "In", "In", "In", "In", "In", "In", "In", "In", "In", "In", "In", "In", "In", "In", "In", "In", "In", "In", "In", "In"], "positions_A": [[-21.321, 19.348, 22.033], [-19.696, 22.13, 22.081], [-19.19, 19.997, 21.315], [-16.467, 22.781, 21.265], [-18.663, 23.374, 20.742], [-17.048, 20.631, 20.67], [-21.316, 24.893, 22.14], [-19.701, 27.684, 22.105], [-19.195, 25.524, 21.417], [-16.473, 28.282, 21.249], [-18.664, 28.846, 20.674], [-17.07, 26.118, 20.69], [-15.893, 19.37, 21.867], [-14.3, 22.16, 21.874], [-13.762, 20.006, 21.168], [-11.062, 22.742, 21.089], [-13.263, 23.367, 20.519], [-11.575, 20.533, 20.551], [-15.913, 24.917, 21.963], [-14.334, 27.66, 21.934], [-13.806, 25.528, 21.19], [-11.054, 28.296, 21.106], [-13.255, 28.904, 20.622], [-11.652, 26.122, 20.562], [-10.504, 13.85, 22.001], [-8.899, 16.576, 22.038], [-8.36, 14.451, 21.277], [-5.623, 17.22, 21.436], [-7.762, 17.807, 20.785], [-6.165, 15.072, 20.746], [-10.523, 19.36, 21.976], [-8.946, 22.14, 21.899], [-8.371, 19.979, 21.291], [-5.62, 22.739, 21.363], [-7.754, 23.307, 20.632], [-6.165, 20.564, 20.782], [-10.513, 24.887, 21.801], [-8.929, 27.633, 21.826], [-8.367, 25.502, 21.092], [-5.596, 28.253, 21.247], [-7.754, 28.884, 20.645], [-6.145, 26.073, 20.612], [0.544, 0.36, 17.972], [1.509, 3.357, 18.246], [-2.329, 1.258, 17.804], [-0.152, 6.046, 18.083], [-2.53, 4.228, 17.846], [-5.561, 3.966, 17.876], [-8.25, 2.209, 17.793], [2.199, 9.309, 18.046], [-0.91, 8.887, 17.757], [-4.296, 6.983, 17.921], [-7.594, 6.258, 17.756], [-10.164, 4.606, 17.931], [0.005, 11.888, 17.945], [-3.654, 10.136, 17.91], [-6.747, 9.208, 17.734], [-11.335, 9.399, 17.884], [-12.507, 6.543, 17.81], [-5.857, 12.428, 17.908], [-8.967, 11.309, 17.881], [-13.336, 11.701, 17.775], [-8.062, 14.604, 17.964], [-10.995, 13.7, 17.95], [-15.067, 6.853, 15.062], [1.891, 4.592, 15.062], [-1.304, 3.336, 15.062], [2.628, 7.858, 15.062], [-0.566, 6.602, 15.062], [-3.762, 5.346, 15.062], [-6.957, 4.09, 15.062], [3.366, 11.123, 15.062], [0.171, 9.867, 15.062], [-3.024, 8.611, 15.062], [-6.219, 7.355, 15.062], [-9.414, 6.099, 15.062], [-4.499, 2.08, 15.062], [-2.287, 11.876, 15.062], [-5.482, 10.621, 15.062], [-8.677, 9.365, 15.062], [-11.872, 8.109, 15.062], [-4.745, 13.886, 15.062], [-7.94, 12.63, 15.062], [-11.135, 11.374, 15.062], [-12.609, 4.843, 15.062], [-10.397, 14.64, 15.062], [-13.913, 8.18, 12.396], [-13.176, 11.445, 12.396], [-0.15, 4.663, 12.396], [3.782, 9.184, 12.396], [0.587, 7.928, 12.396], [-2.608, 6.672, 12.396], [-5.803, 5.416, 12.396], [-0.887, 1.398, 12.396], [1.325, 11.194, 12.396], [-1.87, 9.938, 12.396], [-5.065, 8.682, 12.396], [-8.26, 7.426, 12.396], [-3.345, 3.407, 12.396], [-1.133, 13.203, 12.396], [-4.328, 11.947, 12.396], [-7.523, 10.691, 12.396], [-10.718, 9.435, 12.396], [-8.998, 4.16, 12.396], [-6.786, 13.957, 12.396], [-9.981, 12.701, 12.396], [-11.456, 6.17, 12.396], [-9.244, 15.966, 12.396], [-12.759, 9.506, 9.746], [-12.022, 12.772, 9.746], [1.004, 5.99, 9.746], [4.936, 10.511, 9.746], [1.741, 9.255, 9.746], [-1.454, 7.999, 9.746], [-4.649, 6.743, 9.746], [0.267, 2.724, 9.746], [-2.928, 1.468, 9.746], [-0.716, 11.264, 9.746], [-3.912, 10.009, 9.746], [-7.107, 8.753, 9.746], [-2.191, 4.734, 9.746], [-5.386, 3.478, 9.746], [-3.174, 13.274, 9.746], [-6.369, 12.018, 9.746], [-9.564, 10.762, 9.746], [-7.844, 5.487, 9.746], [-11.039, 4.231, 9.746], [-8.827, 14.028, 9.746], [-10.302, 7.497, 9.746], [-13.497, 6.241, 9.746], [-11.605, 10.833, 7.053], [-10.868, 14.098, 7.053], [2.158, 7.316, 7.053], [-15.538, 6.312, 7.053], [2.895, 10.582, 7.053], [-0.3, 9.326, 7.053], [-3.495, 8.07, 7.053], [1.42, 4.051, 7.053], [-1.774, 2.795, 7.053], [0.437, 12.591, 7.053], [-2.758, 11.335, 7.053], [-5.953, 10.079, 7.053], [-1.037, 6.06, 7.053], [-4.232, 4.804, 7.053], [-7.427, 3.548, 7.053], [-5.215, 13.345, 7.053], [-8.41, 12.089, 7.053], [-6.69, 6.814, 7.053], [-9.885, 5.558, 7.053], [-7.673, 15.354, 7.053], [-9.148, 8.823, 7.053], [-12.343, 7.568, 7.053]]}}], "notes_on_the_results": {"notes": ["in the second cell, the contact's top atoms have rearranged, by up to 1.94 Å over the learned potential's relaxation and DFT's, while the slab's underside was held flat, so the barriers and the step in the vacuum level include any change that this makes in the contact"]}, "run_times": ["starting structure from the learned potential PET-MAD, 2 runs (130 to 152 atoms): 155 to 197 s each on 16 vCPUs (AMD EPYC).", "r²SCAN+rVV10 relaxation in our DFT code, 2 runs (130 to 152 atoms): 2,790 to 2,919 s each on 60 vCPUs (AMD EPYC).", "r²SCAN+rVV10 single point in our DFT code, 2 runs (130 to 152 atoms): 186 to 268 s each on 60 vCPUs (AMD EPYC).", "r²SCAN+rVV10 single points on the whole and its two parts in our DFT code, 2 runs (130 to 152 atoms): 234 to 481 s each on 60 vCPUs (AMD EPYC)."]}